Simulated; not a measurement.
{"formula": "Na14Mg2Te9", "space_group": "P-3", "property": "point defect", "of": {"defect": "Mg on Na's site", "site": ["Na", "2c", 0, 0, 0.251]}, "method": {"name": "HSE06 supercell at one k-point, with the atoms held where r²SCAN+rVV10 left them after a search in PBEsol, and corrected for its size", "program": "VASP 6.6.1, with our DFT code for the band gap and the permittivities, and pydefect 0.10.1 for the correction"}, "notes": ["Charges from +1 to −1 were calculated, in a supercell of 75 atoms whose images lie 15.1 Å apart. There, at one mean-value k-point, away from Γ, VASP relaxed 13 defect structures with PBEsol, and then, with r²SCAN+rVV10, the best at each charge that the defect held. A relaxation stops, often at its first step in the second functional, once it is predicted to gain under 4 meV more in the first or 8 meV in the second, and that gain is counted. One that runs out of steps may have up to 50 meV left. The size correction (after Kumagai and Oba) uses a static permittivity of 6.5 to 6.7 by axis. Of three sites it is on the one that is lowest at a charge of +1, by 0.03 and 0.12 eV in PBEsol. Its other charges were started only there, and on another site its levels may differ.", "Only the nearest neighbours are listed, so longer bonds may be left out.", "The remaining notes are on the crystal's structure and ground state.", "The gap in r²SCAN+rVV10 is typically 20 to 30% too narrow, by our tests.", "With spin–orbit coupling a gap in r²SCAN+rVV10 is usually too narrow, so it needn't be nearer the real one than the gap without."], "caution": "Some of these results are doubtful; see the notes after them.", "values": {"host_band_gap_eV": 3.03, "stable_charges": [1, 0], "further_charges_may_be_stable": true, "transition_levels": [{"charges": "+1/0", "above_valence_band_eV": 2.95, "below_conduction_band_eV": 0.08, "kind": "shallow donor"}]}, "structure": {"cell": {"a": 8.786, "c": 12.303}, "sites": [["Na", "2c", 0, 0, 0.251], ["Na", "6g", 0.0241, 0.3498, 0.0891], ["Na", "6g", 0.0538, 0.682, 0.4078], ["Mg", "2d", "1/3", "2/3", 0.7422], ["Te", "1a", 0, 0, 0], ["Te", "2d", "1/3", "2/3", 0.9715], ["Te", "6g", 0.0465, 0.6938, 0.6629]], "relaxed_in": "r²SCAN+rVV10", "starting_structure": "a calculated one from the Alexandria database"}, "ground_state": {"method": "r²SCAN+rVV10", "program": "our DFT code", "energy_above_hull_meV_per_atom": 7, "magnetic_order": "none"}, "notes_on_the_results": {"notes": ["VASP then ran HSE06 on two of the defect's structures and on the perfect cell, with the atoms held. Those are the states that were stable in r²SCAN or might become so, and the hybrid hasn't tested any other charge. The valence-band top is the perfect cell's highest level, moved by r²SCAN's step from its k-point to the true top, and the gap of 3.0 eV is HSE06's by our DFT code. These values leave out spin–orbit coupling, which narrows the ground state's gap by 0.23 eV.", "As the Fermi level rises through the gap, the defect's charge goes from +1 to 0. (+1/0) is shallow: no deeper state of its electron was found, and a hydrogen-like model with a calculated band mass of 0.25 free-electron masses binds it by roughly 0.077 eV. No negative state was found to be stable in the gap (but no starting structure put a second electron into the first one's distortion).", "Counting from the valence-band top, the study from r²SCAN+rVV10's energies, in the same gap, has (+1/0) at 2.94 eV. That study's energy at a charge of 0 isn't plain r²SCAN's, whose self-interaction tends to spread a carrier. The trapped electron's energy is taken from its orbital, as calculated in the same structure without that carrier. Not all of that study's levels are settled.", "At a charge of +1, it has 4 Te at 2.85 to 2.90 Å and 6 Na at 3.65 to 3.71 Å, where Na had 4 Te at 3.10 Å and 6 Na at 3.58 to 3.62 Å.", "At a charge of −1 the extra electrons spread widely from each of the search's usual starting structures that settled in PBEsol, whose conduction band lies too low. So four distorted starting structures were relaxed again at a k-point where that band lies 0.46 eV higher. The lowest structure that kept those electrons localised was relaxed in r²SCAN+rVV10 at the usual k-point, and kept them there too.", "A shallow level's depth isn't the hybrid's own, since the model takes its mass and permittivity from the study in r²SCAN. HSE06 often makes so wide a gap too narrow, by a few tenths of an eV or, in the widest, by over 2 eV, so levels may lie further from one edge or both than is given, and one just inside the true gap may be missed.", "The remaining notes are on the crystal's structure and ground state.", "The ground state's band edges weren't searched for again with spin–orbit coupling, so its gap with that may be too wide."], "on_the_method": {"known_error": "This sort of defect wasn't checked systematically, but donors' levels deeper than 0.1 eV were 0.3 eV from measured ones on average, and anion vacancies' 0.5 eV."}}, "run_times": {"this_property": ["Our DFT code, r²SCAN single point (25 atoms, 18 k-points): 22 s on 4 vCPUs (Intel Xeon).", "Our DFT code, r²SCAN single point (25 atoms, 48 k-points): 14 s on 16 vCPUs (Intel Xeon).", "Our DFT code, r²SCAN single point with band energies, 3 runs (25 atoms): from 15 s (24 k-points, bands at 4 k-points) to 28 s (18 k-points, bands at 37 k-points) on 16 vCPUs (Intel Xeon), summing to 67 s.", "Our DFT code, HSE06 single point with band energies (25 atoms, 18 k-points, bands at 2 k-points): 3.5 min on 32 vCPUs (Intel Xeon).", "Our DFT code, r²SCAN DFPT Γ-point phonons, permittivity and Born charges with their ground state (25 atoms, 18 k-points, further k-points of its own for the field's response): 3.1 min on 16 vCPUs (Intel Xeon).", "pydefect, finite-size charge corrections, 17 runs: 1 to 4 s each on 4 vCPUs, summing to 40 s.", "Its runs, timed or not, include those on the perfect crystal, and the semilocal search for the defect's structures."]}}